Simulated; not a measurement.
{"formula": "MgMnP2O7", "space_group": "P-1", "property": "effective masses", "method": {"name": "r²SCAN+U without spin–orbit coupling or phonons, as the bare bands' conductivity masses, averaged over each edge's carriers at 300 K", "program": "The DFT code and BoltzTraP2 26.3.1"}, "notes": ["A carrier's mass is the harmonic mean over directions.", "The distance to the next band is the least at one k-point, among the states within 0.1 eV of the edge.", "The moments are held in their order, which a real crystal may have lost at 300 K. Another order, even of nearly the same energy, can halve or double a heavy mass.", "Values are capped at 50 mₑ. A heavier mass is only rough, and the interpolation's noise can make it far too light.", "These masses can depend strongly on the U, and with the same U two codes differed by a quarter in one of our tests. Real carriers in such a crystal may hop as small polarons, which are left out.", "The remaining notes are on the crystal's structure and ground state.", "In our tests on oxides of divalent Mn or Ni, the gap in r²SCAN with a U was mostly too narrow, by up to 1.8 eV.", "r²SCAN+U can choose the wrong magnetic order, or give one to a crystal that really has none."], "caution": "Some of these results are doubtful; see the notes after them.", "values": {"electron_mass_mₑ": 0.59, "electron_masses_by_direction_mₑ": {"at 16° from [10−1]": 0.55, "at 20° from [101]": 0.6, "at 18° from the normal to the ac plane": 0.63}, "electron_density_of_states_mass_mₑ": 0.57, "effective_density_of_conduction_states_at_300_K_per_cm3": 1.1e+19, "distance_to_the_next_conduction_band_of_its_spin_eV": 0.43, "hole_mass_mₑ": 19, "hole_masses_by_direction_mₑ": {"along [1−10]": 6.6, "at 15° from [110]": "over 50", "at 8° from the normal to the ab plane": "over 50"}, "hole_density_of_states_mass_mₑ": 14, "effective_density_of_valence_states_at_300_K_per_cm3": 1.4e+21, "distance_to_the_next_valence_band_of_its_spin_eV": 0.07}, "structure": {"cell": {"a": 5.323, "b": 6.516, "c": 7.435, "alpha": 80.29, "beta": 84.72, "gamma": 72.49}, "sites": [["Mg", "2i", 0.1727, 0.3465, 0.3547], ["Mn", "2i", 0.2008, 0.8425, 0.8442], ["P", "2i", 0.2791, 0.8101, 0.3884], ["P", "2i", 0.2926, 0.3149, 0.9172], ["O", "2i", 0.1101, 0.6543, 0.4233], ["O", "2i", 0.1184, 0.0468, 0.3359], ["O", "2i", 0.1382, 0.5378, 0.8248], ["O", "2i", 0.1437, 0.147, 0.9279], ["O", "2i", 0.3948, 0.3182, 0.102], ["O", "2i", 0.4411, 0.7571, 0.2011], ["O", "2i", 0.4634, 0.779, 0.54]], "relaxed_in": "r²SCAN+U (U = 1.7 eV on Mn)", "starting_structure": "a calculated one from the Materials Project"}, "ground_state": {"method": "r²SCAN+U", "program": "dft", "energy_above_hull_meV_per_atom": 0, "magnetic_order": "antiferromagnetic"}, "notes_on_the_results": {"notes": ["Holes: 6.58 mₑ along [1−10], 130 at 15° from [110] and 500 at 8° from the normal to the ab plane, with a harmonic mean of 18.6. Their density-of-states mass, with all bands and valleys, is 14.4 mₑ. At the edge's own wavevector, the next band of its spin lies 0.12 eV lower. Among the states within 0.1 eV of the edge, that vertical distance falls to about 0.07 eV.", "The magnetic cell is twice as large as the crystal's primitive cell. That folds the bands, so the next band can be the same one, brought from another wavevector."], "on_the_method": {"known_error": "We have no test on magnets or on bands as narrow as its holes', whose masses depend strongly on the functional and the U, and whose real carriers often hop as small polarons."}}, "run_times": {"this_property": ["r²SCAN+U single point with band energies, 5 runs (44 atoms, 84 k-points, spin-polarised): from 62 s (bands at 61 k-points) to 4.9 min (bands at 283 k-points) on 16 vCPUs (AMD EPYC), summing to 16 min.", "BoltzTraP2, band interpolation and Boltzmann transport (44 atoms, 6 bands, 482 irreducible k-points): 5 s on 4 vCPUs (AMD EPYC).", "Together these used 4.2 vCPU-hours."]}}